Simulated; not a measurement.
{"film": "amorphous In–Ga–Zn oxide (In:Ga:Zn = 5:1:6)", "defect": "one added H", "method": "Plane-wave PAW DFT in VASP 6.6.1, with the potentials In_d, Ga_d_GW, Zn, O and H, at 450 eV, in a periodic amorphous cell of about 72 metal atoms, made self-consistent at the one k-point (¼, ¼, ¼). Each run begins with a rough one in PBEsol, which in a charged cell gives a BRMIX warning, as it starts from neutral atoms. Every run is a single point at a structure that r²SCAN relaxed in our DFT code, in a cell that a learned potential had quenched. A defect's structure is a minimum from a search about one site. It needn't be the lowest there, nor its charge the stable one. The cell has one defect for about 100 O, and a uniform background cancels any charge. Its O are matched to the perfect film's by the least movement, which also names any vacant site, and a distance from the defect is from the nearest of that site and its H. r²SCAN and LAK are meta-GGAs, and HSE06 is a screened hybrid. A quadrupole coupling, as NMR sees it, is C_Q = eQV_zz/h, where V_zz is the largest principal value in size of the electric field gradient at the nucleus, with the atoms at rest and no spin. η is that tensor's asymmetry, from 0 to 1, and near 1 the sign of C_Q means little. Q is 2.85783 for ²H, −25.58 for ¹⁷O, 772 for ¹¹⁵In, 107 for ⁷¹Ga and 122 for ⁶⁷Zn, in mb (Pyykkö, Mol. Phys. 116, 1328, 2018), the last good to 8%. The cores are frozen, so their polarisation is left out. The atoms described are any H, any hydroxyl's O, the nearest metal to any H on metal and, where electrons are trapped, the nearby metal or pair of metals whose spheres gain most s electrons in r²SCAN. Beside an H, those must also match the metals that hold the electrons in our DFT code. If that leaves no O or no metal, the most changed one is added, which is that within 4 Å whose 1s level the defect moves most, up or down. In, Ga and Zn count as bonded to O within 2.65, 2.35 and 2.5 Å, and to H within 2.45, 2.2 and 2.25, and H to O within 1.3.", "film's_making": "The film is modelled by 7 cubic, periodic and stoichiometric cells of 162 atoms, with no surface and no hydrogen of their own. A learned potential cooled each from a melt, at 10 K/ps from 1,900 to 700 K, at no pressure. 1 more of this film's cells was dropped for beginning to crystallise. r²SCAN relaxed the cells to zero pressure, though a cube keeps a shear stress of about 1 GPa, and aged them: it put a vacancy (neutral, and +2) or a proton at each O, or a hydride beside each metal atom, relaxed, undid that and relaxed again, and kept any form that was over 0.04 eV lower with no O–O or metal–metal bond. A wider search can still find lower ones. A sputtered or ALD film isn't made so, and its structure may differ.", "known_errors": "Against PySCF's r²SCAN with all electrons in 11 small molecules, the gradients at In, Ga and Zn were on average 10 to 12% too small with the usual potentials, and 2 to 4% with semicore ones, which free the next s and p shells. With either they were about 4% too small at O, and 3% too large at H. In four cells of amorphous InGaZnO₄, semicore potentials raised In's by 10%, Ga's by 9% and Zn's by 4%. No value here is corrected for that. In five defects' cells with the usual potentials, a cutoff of 600 eV or four k-points moved an element's in r²SCAN by under 1% on average. No larger cell was tried, and no second code has repeated a film.", "lab_check": "Against seven measured couplings of Zn, Ga and O in crystalline oxides and hydroxides, r²SCAN's median miss was 20%, which misses our bar of 15%, LAK's 20% and HSE06's 18%. r²SCAN's were 20 to 26% too small at three Ga, 43% at the one Zn, and up to 17% too large at three O. With semicore potentials, which we tried afterwards, its median miss was 18%. We found none at In or H, or in a film.", "series": "Quadrupole couplings: added H atoms in amorphous In–Ga–Zn oxide (In:Ga:Zn = 5:1:6)", "cell": {"name": "cell 7, site 101", "atoms_with_no_defect": "In30 Ga6 Zn36 O90", "side_Å": 12.73, "film's_density_g/cm³": 6.14}, "charge": "−1", "hydrogen_is": "H on metal", "atoms_within_4_Å_of_the_defect_or_described_below,_by_their_numbers_in_this_cell,_xyz_in_Å": "H 162: 0.00 0.00 0.00; Zn 49: 0.49 -0.62 1.34; In 19: -1.55 -1.14 -0.63; Zn 40: -0.08 1.95 -1.31; O 153: -1.41 0.67 -1.75; O 101: -2.32 -0.28 1.15; Zn 45: -1.88 1.60 0.87; O 122: 2.38 -0.94 0.76; O 93: 1.89 1.39 -1.48; O 84: 0.13 -2.71 -1.13; O 133: -0.43 3.05 0.37; O 92: 0.62 0.29 3.03; Zn 56: 2.00 -2.51 -0.36; O 154: 0.12 -2.42 2.15; In 6: 3.34 0.92 0.05; O 91: -2.14 -3.02 0.28; O 143: 2.50 -1.89 -2.16; In 2: 2.02 0.10 -3.22; O 149: 0.11 -0.43 -3.84; Ga 31: -1.71 -0.20 -3.47; O 97: -2.52 -1.63 -2.46; O 104: -1.70 2.24 2.77", "about_this_form": ["This form came from a search for H on metal, which usually isn't the lowest at this charge: in r²SCAN a hydroxyl beside a metal–metal bond is often lower.", "The film doesn't go back once this defect is undone, so its changes include a lasting rearrangement."], "nuclei": [{"nucleus": "²H of atom 162", "is": "an H on metal", "neighbours_(and_how_many_O_each_metal_has)": "Zn at 1.56 Å (3 O), In at 2.03 Å (5 O); nearest O at 2.35 and 2.60 Å", "C_Q_MHz": {"r²SCAN": 0.062, "LAK": 0.064, "HSE06": 0.062}, "η": {"r²SCAN": 0.45, "LAK": 0.46, "HSE06": 0.47}}, {"nucleus": "¹⁷O of atom 153", "is": "the most changed O within 4 Å", "neighbours_(and_how_many_O_each_metal_has)": "Zn at 1.89 Å (4 O), Ga at 1.95 Å (5 O), In at 2.14 Å (5 O)", "from_the_defect_Å": 2.35, "in_the_perfect_film": "Zn at 1.96 Å (4 O), Zn at 1.98 Å (4 O), Zn at 2.03 Å (5 O), In at 2.14 Å (5 O)", "moved_from_there_Å": 1.69, "in_the_perfect_film_in_r²SCAN": {"C_Q_MHz": 2.65, "η": 0.48}, "C_Q_MHz": {"r²SCAN": 4.01, "LAK": 3.77, "HSE06": 4.18}, "η": {"r²SCAN": 0.64, "LAK": 0.64, "HSE06": 0.62}}, {"nucleus": "⁶⁷Zn of atom 49", "is": "the nearest metal to an H on metal", "neighbours": "O at 1.92, 2.00 and 2.01 Å; H at 1.56 Å; nearest metal In at 2.89 Å", "from_the_defect_Å": 1.56, "in_the_perfect_film": "O at 1.98, 1.99, 2.00 and 2.05 Å; nearest metal Zn at 2.98 Å", "moved_from_there_Å": 0.25, "in_the_perfect_film_in_r²SCAN": {"C_Q_MHz": 13.7, "η": 0.92}, "C_Q_MHz": {"r²SCAN": -23.2, "LAK": -23.6, "HSE06": -24.5}, "η": {"r²SCAN": 0.5, "LAK": 0.5, "HSE06": 0.47}}], "other_atoms_within_4_Å": {"columns": "the atom (and its neighbours), its distance from the defect in Å, C_Q in MHz in the perfect film in r²SCAN, the same here in r²SCAN, LAK and HSE06, and η here in r²SCAN", "rows": ["In 19 (5 O and 1 H, was 5 O) 2.03 255 254 250 267 0.10", "Zn 40 (4 O) 2.35 25.4 -18.9 -19.2 -19.8 0.15", "O 101 (In2Zn, was In2Zn2) 2.60 -2.47 3.96 3.68 4.18 0.83", "Zn 45 (4 O, was 5 O) 2.62 -14.8 14.7 15.0 15.0 0.71", "O 122 (In2Zn2) 2.67 2.15 1.74 1.66 1.88 0.54", "O 93 (In3Zn) 2.77 3.09 2.90 2.73 3.05 0.15", "O 84 (InGaZn2, was GaZn2) 2.94 2.56 2.23 2.10 2.40 0.34", "O 133 (InZn3) 3.10 -3.54 -4.50 -4.29 -4.73 0.66", "O 92 (In2Zn2) 3.10 2.15 2.15 2.05 2.18 0.58", "Zn 56 (4 O) 3.23 20.5 22.3 22.7 22.6 0.59", "O 154 (In2Zn2) 3.24 -2.06 -2.08 -1.93 -2.22 0.24", "In 6 (5 O) 3.46 159 -150 -148 -158 0.96", "O 91 (InGaZn2) 3.72 -1.64 1.66 1.56 1.78 0.55", "O 143 (In2Zn2) 3.80 -2.98 2.52 2.38 2.72 0.81", "In 2 (5 O) 3.80 -172 -234 -233 -246 0.29", "O 149 (In2Ga) 3.87 -5.55 -5.02 -4.74 -5.24 0.76", "Ga 31 (5 O, was 4 O) 3.87 -16.7 -15.7 -15.8 -16.2 0.15", "O 97 (In3Ga) 3.88 3.57 1.97 1.87 2.06 0.88", "O 104 (InZn3) 3.94 1.78 2.49 2.37 2.57 0.45"]}, "run_times": ["r²SCAN ground state, with core levels and field gradients, in VASP, 2 runs (162 to 163 atoms): 593 to 623 s each on 16 vCPUs (AMD EPYC, Intel Xeon).", "LAK ground state, with core levels and field gradients, in VASP (163 atoms): 815 s on 16 vCPUs (AMD EPYC).", "HSE06 ground state, with core levels and field gradients, in VASP (163 atoms): 2,416 s on 16 vCPUs (AMD EPYC)."]}